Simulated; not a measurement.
{"property": "capture of carriers at a defect's level", "host": "α-quartz SiO₂", "formula": "SiO2", "space_group": "P3_221", "defect": "B on a site of Si next to C on a site of O", "symbol": "B_Si–C_O", "level": "(+2/+1)", "method": "Every value is calculated by DFT, and not measured, in our plane-wave PAW DFT code. Each is under its method's name: the screened hybrid HSE06; DD-r²SCAN, which is r²SCAN with a share of 1/ε∞ = 0.417 of unscreened exact exchange; the middle-range hybrid HISS; or plain r²SCAN, whose gap is too narrow. The cell has 144 sites, on r²SCAN's lattice, with one mean-value k-point and smooth cutoffs centred on 510 eV (HSE06 and HISS) and 540 eV (DD-r²SCAN and r²SCAN). Each charge's start came from a search of many sites, shapes and spins in r²SCAN and HSE06, on an earlier build. HSE06 relaxed those starts. To find two states that a downhill path joins, one charge's structure is then given the other charge and relaxed. Each method relaxed both states at those spins, and followed each along the line through the minima, with closed shells kept unpolarised. Lower electronic states were searched for at both minima's structures, and not at the other points. The points take a looser SCF tolerance than the default, which moved a test's energy by under 0.2 meV. Where the carrier leaves its orbital on the defect, the difference of the two curves is extended as a straight line. Levels have Kumagai and Oba's correction (Phys. Rev. B 89, 195205), and count from that method's own band edges. The ions beyond the cell are added, as a second vibration that a point charge displaces, to the relaxation energies, Huang–Rhys factors, light, barriers and cross-sections. Cross-sections follow Alkauskas, Yan and Van de Walle (Phys. Rev. B 90, 075202), on each method's anharmonic curves. All take HSE06's electron–phonon coupling with the bands within 26 meV of the edge, uncorrected for the cell's charge, and a point charge's Sommerfeld factor at HSE06's harmonic mean mass. That analysis is by our own code. There is no spin–orbit coupling, dispersion term, vibrational entropy or narrowing of the gap by vibrations.", "lab_check": {"result": "This kind missed most of the marks that were set before it was compared with measurements. Only its levels passed. The figures are HSE06's, mostly for Si, Ge and GaN, and no gate oxide or silicon nitride was checked.", "levels": "Passed in HSE06 and DD-r²SCAN, and missed in the other two. 55 of 57 were found, and missed by 0.13 eV on average (10% of the gap), and by up to 0.67. DD-r²SCAN's missed by 0.13, HISS's by 0.18 and r²SCAN's by 0.28. Differences within a host missed by 0.14 eV, which is 90% of their mean size, though those over 0.2 eV had the right sign in 93% of pairs. The only three in oxides (Ga₂O₃ and ZnO) were all about 0.4 eV too shallow (34 to 71% of their depth). HSE06's gaps of GaN and AlN are 8% too narrow, and the other hybrids' 5 to 16% too wide. Oxides' gaps may be further off.", "relaxation_energies": "Missed. 20 were too large by 0.17 eV on average (53% of the measured mean), as an offset and not a factor, and the other hybrids' were larger still. In GaN about 0.07 eV of that comes from how the measured ones are defined. Changes within a host were good to 28%, and those over 0.1 eV had the right sign in 96% of pairs. Ten phonon energies were 37% too low, largely as they leave out the ions beyond the cell.", "light": "Missed. All 16 energies were too low, by 0.45 eV on average (17%; DD-r²SCAN's missed by 12% and HISS's by 11%) and by up to 1.3 in ZnO, though changes over 0.2 eV within a host all had the right sign. Ten widths in GaN were within 11% on average, but their order was unreliable.", "cross_sections": "Missed badly. 30 of 44 got a value. The 16 that release under three times their relaxation energy were off by a median factor of 10, and by up to 10⁵. The other 14 were off by a median factor of about 6,000, and by up to 10¹⁰ or more, nearly all too low, as were all 7 at attractive centres.", "barriers": "Missed. The cross-sections' own had a value for only 11, which missed by 0.02 eV on average, or as much as their size. Of the 16 classical barriers on the curves, 8 were under 0.1 eV, and the rest were 0.12 to 2.3 eV. So a high barrier or a small cross-section here doesn't show that the real capture is slow."}, "known_error": "A random sample, of 69 levels of 25 defects, was repeated in HSE06 in a cell about twice as large, at one k-point. In gaps over 2 eV the levels moved by 0.3% of the gap on average, the relaxation energies by 1.5% of their mean and the barriers by 5% of theirs. In narrower gaps those were 1.3%, 7% and 27%, the last mostly in a few cases. Cross-sections typically moved under twofold, but at worst by over 10⁵ (in Ge). By the later, fuller set of those repeats, about one in nine distances between the minima, and one in seven Huang–Rhys factors, moved by 10% or more. Searching 26 crossings in all coordinates changed their barriers by about 20% of their mean, and lowered 5 by over 0.1 eV. In a small cell, VASP's HSE06 repeated 172 sums of the two relaxation energies to 0.3% of their mean in the wider gaps, and to 0.5% in the narrower. In one more it ended in another electronic state, and was 55% higher. A barrier that rests on an extended curve is rough. Searching 61 defects again, with three times the random moves, found a lower state at 7 of their 183 stable charges (4%).", "definitions": "Q is the mass-weighted distance along the straight line from the higher charge's minimum (x = 0) to the lower's (x = 1). A charge's relaxation energy is its energy at the other's structure above its own minimum. Its phonon energy is from the cell's curvature along Q about that minimum, and its Huang–Rhys factor counts the phonons in its relaxation. A barrier on the curves is the least classical energy at which the two states meet, with the carrier at its band's edge. Tunnelling or a crossing off the line can make a real activation energy far lower, and a repulsive centre's field adds to it. Marcus's is (released − λ)²/4λ, for the mean relaxation energy λ, where the two are within twofold. A capture is inverted if it releases more than the final charge's relaxation energy. Light's energies are vertical ones, between the level and that band's edge. They're given where they lie in the gap and both charges keep the carrier on the defect, and don't show that it glows. A width is at half height, for a Gaussian. It takes one vibration along the line for all those in the cell, and so is narrower than they would give wherever soft and stiff ones both take part. A cross-section is for direct capture by many phonons alone, into one final structure, and is the coefficient over √(3kT/m), with the density-of-states mass. It leaves out capture through excited or hydrogen-like states, other vibrations, Auger capture and light, so a real one can be far larger. The carrier is taken to be in its band, though many oxides trap holes by themselves. A host's atom between the sites, with an empty site beside it, has sometimes just swung aside by about 1 Å, with its bonds whole. A small v is a vacancy.", "notes_with_values_in_HSE06_unless_they_name_another_method": ["Some of these results are doubtful; see the notes after them."], "band_gap_eV": {"HSE06": 7.82, "DD-r²SCAN": 10.58, "HISS": 8.97, "r²SCAN": 6.61}, "level_above_valence_band_eV": {"HSE06": 3.54, "DD-r²SCAN": 5.36, "HISS": 4.27, "r²SCAN": 2.73}, "distance_between_the_minima_u½Å": {"HSE06": 2.23, "DD-r²SCAN": 2.23, "HISS": 2.26, "r²SCAN": 2.28}, "longest_move_of_an_atom_Å": {"HSE06": 0.24, "DD-r²SCAN": 0.24, "HISS": 0.24, "r²SCAN": 0.25}, "part_of_each_relaxation_energy_from_ions_beyond_the_cell_eV": 0.33, "states": [{"charge": 2, "net_spin_μB": 1, "structure_in_HSE06": "One C lies between the sites, with 1 O at 1.22 Å and 1 Si at 2.06 Å. One B lies between the sites, with 3 O at 1.33 to 1.52 Å. A 2-fold site of O is empty, 1.06 Å from the C and 3.39 Å from the B. A 4-fold site of Si is empty, 1.56 Å from the C and 2.04 Å from the B. The two empty sites are 1.62 Å apart. Those two atoms are 3.58 Å apart.", "relaxation_energy_eV": {"HSE06": 1.5, "DD-r²SCAN": 1.57, "HISS": 1.56, "r²SCAN": 1.45}, "phonon_energy_meV": {"HSE06": 42, "DD-r²SCAN": 43, "HISS": 42, "r²SCAN": 40}, "Huang_Rhys_factor": {"HSE06": 31.0, "DD-r²SCAN": 32.0, "HISS": 32.0, "r²SCAN": 30.0}}, {"charge": 1, "net_spin_μB": 0, "structure_in_HSE06": "One C lies between the sites, with 1 O at 1.31 Å and 1 Si at 2.02 Å. One B lies between the sites, with 3 O at 1.32 to 1.53 Å. A 2-fold site of O is empty, 1.05 Å from the C and 3.38 Å from the B. A 4-fold site of Si is empty, 1.54 Å from the C and 2.02 Å from the B. The two empty sites are 1.62 Å apart. Those two atoms are 3.51 Å apart.", "relaxation_energy_eV": {"HSE06": 1.62, "DD-r²SCAN": 1.7, "HISS": 1.69, "r²SCAN": 1.57}, "phonon_energy_meV": {"HSE06": 49, "DD-r²SCAN": 50, "HISS": 49, "r²SCAN": 47}, "Huang_Rhys_factor": {"HSE06": 29.0, "DD-r²SCAN": 30.0, "HISS": 30.0, "r²SCAN": 29.0}}], "electron_capture": {"reaction": "B_Si–C_O(+2) + e⁻ → B_Si–C_O(+1)", "centre": "attractive", "energy_released_eV": {"HSE06": 4.28, "DD-r²SCAN": 5.22, "HISS": 4.7, "r²SCAN": 3.87}, "barrier_rests_on_an_extended_curve_in": "HSE06, DD-r²SCAN, HISS and r²SCAN", "Marcus's_barrier_eV": {"HSE06": 1.19, "DD-r²SCAN": 1.96, "HISS": 1.46, "r²SCAN": 0.93}, "emitted_light_eV": {"HSE06": 2.67, "DD-r²SCAN": 3.52, "HISS": 3.01, "r²SCAN": 2.31}, "its_width_at_0_K_eV": {"HSE06": 0.74, "DD-r²SCAN": 0.76, "HISS": 0.76, "r²SCAN": 0.72}, "absorbed_light_that_frees_the_carrier_eV": {"HSE06": 5.78, "DD-r²SCAN": 6.79, "HISS": 6.27, "r²SCAN": 5.32}, "doubts_on_the_cross_section": "An attractive centre often captures much faster through its hydrogen-like states.", "direct_multiphonon_cross_section_at_300_K_cm²": {"HSE06": 1.7e-21, "DD-r²SCAN": "under 1e-24", "HISS": 4.3e-23, "r²SCAN": 1.1e-19}, "in_HSE06": {"coupling_eV_per_u½Å": 0.048, "coupling_taken_at": "B_Si–C_O(+1)", "Sommerfeld_factor_at_300_K": 51.0, "coefficient_at_300_K_cm³_per_s": 2.8e-14, "cross_section_cm²": {"150 K": 3.1e-22, "450 K": 1.6e-20}, "its_activation_energy_near_300_K_eV": 0.11}}, "hole_capture": {"reaction": "B_Si–C_O(+1) + h⁺ → B_Si–C_O(+2)", "centre": "repulsive", "energy_released_eV": {"HSE06": 3.54, "DD-r²SCAN": 5.36, "HISS": 4.27, "r²SCAN": 2.73}, "barrier_on_the_curves_eV": {"DD-r²SCAN": "over 2.5"}, "Marcus's_barrier_eV": {"HSE06": 0.63, "DD-r²SCAN": 2.12, "HISS": 1.08, "r²SCAN": 0.25}, "emitted_light_eV": {"HSE06": 2.04, "DD-r²SCAN": 3.79, "HISS": 2.71, "r²SCAN": 1.29}, "its_width_at_0_K_eV": {"HSE06": 0.71, "DD-r²SCAN": 0.73, "HISS": 0.73, "r²SCAN": 0.69}, "absorbed_light_that_frees_the_carrier_eV": {"HSE06": 5.16, "DD-r²SCAN": 7.06, "HISS": 5.96, "r²SCAN": 4.3}, "no_cross_section": "No usable electron–phonon coupling was obtained."}, "agreement_between_methods": {"the_level_lies": {"in the gap's lower half": "HSE06, HISS and r²SCAN", "in the gap's upper half": "DD-r²SCAN"}, "the_lower_barrier_on_the_curves_is": {"the hole's": "HSE06 and r²SCAN", "the electron's": "DD-r²SCAN and HISS"}, "the_electron's_capture_is": {"inverted": "HSE06, DD-r²SCAN, HISS and r²SCAN"}, "the_hole's_capture_is": {"inverted": "HSE06, DD-r²SCAN, HISS and r²SCAN"}, "range_of_λ_among_the_hybrids_as_percent_of_its_mean": 5}, "atoms_in_HSE06": {"orbital_that_takes_the_carrier": "By Löwdin's projections at x = 0.5 and one k-point, which can make like atoms differ, it has 69% on C1 (mostly p), 13% on O1 (mostly p) and 8% on Si1 (mostly p), and 0% on the half of the atoms that is furthest from the defect.", "bonds_and_near_distances_that_change_most_Å_from_+2_to_+1": ["Si2–O1 1.877 → 1.735", "O1–C1 1.217 → 1.310", "Si1–O5 1.591 → 1.634", "Si1–C1 2.059 → 2.018", "Si1–O6 1.596 → 1.634", "O7–Si1 1.595 → 1.629"], "columns": "atom | place at x = 0, in Å from the defect's middle | move to x = 1, in Å | moments at x = 0 and 1, in μB | Bader charges likewise", "nearest_atoms": ["C1 | 1.38 0.04 0.12 | -0.07 0.19 0.14 | 0.62 0.00 | 0.56 0.00", "B1 | -2.11 0.36 -0.63 | 0.02 0.03 0.01 | 0.00 0.00 | 2.44 2.43", "O1 | 1.29 0.42 -1.04 | 0.02 -0.03 -0.01 | 0.17 0.00 | -1.32 -1.40", "O3 | -1.48 1.15 0.24 | 0.00 0.04 0.01 | 0.00 0.00 | -1.65 -1.65", "O4 | -3.50 0.77 -1.07 | 0.01 0.02 0.01 | 0.00 0.00 | -1.69 -1.69", "O5 | 0.23 -1.85 2.22 | 0.01 -0.03 -0.01 | 0.00 0.00 | -1.67 -1.68", "O6 | 2.81 -1.61 2.00 | -0.03 -0.01 -0.04 | 0.00 0.00 | -1.67 -1.67", "O7 | 1.42 -2.91 0.14 | -0.03 -0.02 0.00 | 0.03 0.00 | -1.67 -1.68", "Si2 | 1.57 1.99 -2.02 | -0.02 -0.13 0.09 | 0.02 0.00 | 3.33 3.33", "O8 | 0.26 2.30 1.89 | -0.04 0.18 0.07 | 0.01 0.00 | -1.67 -1.67"]}, "curves_in_HSE06": {"columns": "x | Q in u½Å | the cell's energy in eV above its own minimum, of B_Si–C_O(+2) | of B_Si–C_O(+1). Brackets mark a point that the curve leaves out, as one charge's electrons are changing their state there or before it, and a dash one that wasn't obtained.", "points": ["-1.94 | -4.33 | 2.642 | –", "-1.31 | -2.93 | 1.340 | (4.971)", "-0.80 | -1.78 | 0.561 | 3.555", "-0.36 | -0.80 | 0.124 | 2.237", "0.00 | 0.00 | 0.000 | 1.286", "0.25 | 0.56 | 0.067 | 0.746", "0.75 | 1.67 | 0.642 | 0.087", "1.00 | 2.23 | 1.165 | 0.000", "1.32 | 2.95 | 2.068 | 0.145", "1.65 | 3.68 | 3.260 | 0.602", "1.98 | 4.43 | 4.752 | 1.399", "2.34 | 5.23 | (6.579) | 2.597"]}, "host_crystal": {"primitive_cell_Å": ["4.9192 0.0000 0.0000", "-2.4596 4.2602 0.0000", "0.0000 0.0000 5.4160"], "supercell_matrix": [[-2, 1, 0], [-2, -3, 0], [2, 1, 2]], "nearest_image_Å": 13, "means_over_directions_in_r²SCAN": {"optical_permittivity": 2.4, "static_permittivity": 4.5, "mean_longitudinal_optical_phonon_meV": 124}, "masses_of_one_band_and_valley_in_HSE06": {"electron": {"density_of_states": 0.49, "harmonic_mean": 0.49}, "hole": {"density_of_states": 4.2, "harmonic_mean": 3.0}}}, "notes_on_the_results": {"notes_with_values_in_HSE06_unless_they_name_another_method": ["In B_Si–C_O(+2), C has left its site.", "In B_Si–C_O(+2), B has left its site.", "B_Si–C_O(+2) is never the lowest charge (a negative U), by at least 1.04 eV: +3 and +1 are equal at 1.32 eV from the valence band's edge.", "This B_Si–C_O(+1) lies 3.25 eV above the lowest that was found at that charge, and so is metastable. The level between the two charges' lowest states is at 0.29 eV from the valence band's edge.", "In B_Si–C_O(+1), C has left its site.", "In B_Si–C_O(+1), B has left its site.", "At its own structure B_Si–C_O(+1) has a lower electronic state than the one whose values are given: by 0.12 eV in HSE06 (net spin 0 μB), 0.29 eV in DD-r²SCAN (net spin 0 μB), 0.19 eV in HISS (net spin 0 μB) and 0.20 eV in r²SCAN (net spin 0 μB).", "At the other charge's structure B_Si–C_O(+1) has a lower electronic state than the one whose values are given: by 0.38 eV in HSE06 (net spin 2 μB), 0.71 eV in DD-r²SCAN (net spin 2 μB), 0.55 eV in HISS (net spin 2 μB) and 0.51 eV in r²SCAN (net spin 2 μB).", "A level that involves a strongly relaxed state can depend on the cell. "]}, "run_times": ["HSE06 relaxation and search for lower electronic states in our DFT code, 4 runs (144 atoms): 17 to 111 s each on one H100.", "HSE06 in our DFT code: both charges' relaxations, the points of both curves, and the searches for lower electronic states (144 atoms): 223 s on one H100.", "HSE06 relaxation of the perfect supercell, and band edges in the primitive cell, in our DFT code (144 atoms): 15 s on one H200.", "HSE06 electron–phonon couplings with the band edges in our DFT code (144 atoms): 112 s on one H100.", "DD-r²SCAN in our DFT code: both charges' relaxations, the points of both curves, and the searches for lower electronic states (144 atoms): 410 s on one H100.", "DD-r²SCAN relaxation of the perfect supercell, and band edges in the primitive cell, in our DFT code (144 atoms): 14 s on one H200.", "HISS in our DFT code: both charges' relaxations, the points of both curves, and the searches for lower electronic states (144 atoms): 327 s on one H100.", "HISS relaxation of the perfect supercell, and band edges in the primitive cell, in our DFT code (144 atoms): 24 s on one H200.", "r²SCAN in our DFT code: both charges' relaxations, the points of both curves, and the searches for lower electronic states (144 atoms): 1,145 s on 32 vCPUs (AMD EPYC 9755).", "r²SCAN relaxation of the perfect supercell, and band edges in the primitive cell, in our DFT code (144 atoms): 10 s on 32 vCPUs (AMD EPYC)."]}